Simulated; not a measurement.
{"formula": "ScNiB4", "space_group": "I4/mmm", "property": "orbital make-up of the electronic states", "method": {"name": "r²SCAN, with Löwdin's projections of the states", "program": "our DFT code", "known_error": "In our tests on 61 crystals, our DFT code and VASP agreed within 0.05 eV on a centre and 1 point on a share nine times in ten, but another choice of orbitals often changes a share by 10 to 60% of itself, and typically moves a centre by 0.1 eV, or by 0.3 for an early metal's d and 0.7 for a metal's p."}, "notes": ["Our DFT code projects the states on free atoms' orbitals, made orthogonal by Löwdin's method, and our own script averages over energy, so counts and shares are approximate.", "A shell's centre is the mean energy of the middle 80% of its filled states, over all its element's atoms, and its marks are the means around their 10% and 90% points. Its count includes its share of the bonds, so a formally empty shell has one too.", "Energies are from the Fermi level, and states are counted down to −12 eV, or −17 for Sc 3d and B 2p. A shell may have gaps between its marks, so its centre is a mean and needn't be a level. Weight in a distant band can pull a mark far out, and the centre too.", "Densities of states are of both spins, and are converged to about 5%, except beside narrow peaks and in dips. Those at the Fermi level are averaged over about 0.1 eV, so beside a steep edge they take in its tail.", "The rest of the states lies in shells that aren't named, such as most elements' outer s, or in no orbital, as between the atoms. Most metals' empty p shells aren't projected on, so their neighbours' counts and shares take in part of that weight.", "The d shell of Sc is wide enough to take in part of the neighbours' states, so its weight in the filled states and at the Fermi level can be too high."], "caution": "The crystal's structure or ground state is in some doubt; see the notes after the results.", "values": {"filled_shells": {"Sc 3d": {"electrons_per_atom": 1.7, "centre_eV": -3.24, "lower_mark_eV": -8.0, "upper_mark_eV": -0.4}, "Ni 3d": {"electrons_per_atom": 8.7, "centre_eV": -2.86, "lower_mark_eV": -4.8, "upper_mark_eV": -1.4}, "B 2p": {"electrons_per_atom": 2.6, "centre_eV": -5.15, "lower_mark_eV": -10.6, "upper_mark_eV": -1.6}}, "states_at_the_fermi_level_per_eV_per_atom": 0.27, "mean_states_per_eV_per_atom_in_ranges_from_the_fermi_level": {"−1.5 to 0 eV": 0.27, "−0.3 to 0 eV": 0.21, "0 to 0.3 eV": 0.34, "0 to 1.5 eV": 0.24}, "shares_at_the_fermi_level_percent": {"Sc 3d": 34, "Ni 3d": 34, "B 2p": 27, "the rest": 5}, "states_at_the_fermi_level_per_eV_per_atom_of_its_element": {"Sc 3d": 0.55, "Ni 3d": 0.54, "B 2p": 0.11}}, "structure": {"cell": {"a": 7.33, "c": 8.355}, "sites": [["Sc", "4d", 0, 0.5, 0.25], ["Sc", "4e", 0, 0, 0.3011], ["Ni", "8i", 0.2286, 0, 0], ["B", "16l", 0.2243, 0.3888, 0], ["B", "16m", 0.2311, 0.2311, 0.154]], "relaxed_in": "r²SCAN", "starting_structure": "a guess, made by putting other elements into another crystal's structure, and relaxing or resizing it with learned potentials"}, "ground_state": {"method": "r²SCAN", "program": "our DFT code", "energy_above_hull_meV_per_atom": 74, "magnetic_order": "none"}, "notes_on_the_results": {"notes": ["Within 1.5 eV of the Fermi level the density of states, per eV and atom and averaged over about 0.1 eV, is highest (0.43) at the lower end of that range. Within 1.5 eV of the Fermi level it is lowest (0.16) at −0.40 eV.", "The remaining notes are on the crystal's structure and ground state.", "The crystal lies 74 meV per atom above another structure of this formula, one from the Materials Project in space group Pbam."]}, "run_times": {"this_property": ["Our DFT code, r²SCAN single point with density of states (24 atoms, 7×7×7 k-mesh, 13×13×13 k-mesh for the density of states): 54 s on 16 vCPUs (Intel Xeon)."]}}